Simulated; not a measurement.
{"series": "Quadrupole couplings: single H atoms in oxygen vacancies in amorphous In–Ga–Zn oxide (In:Ga:Zn = 2:1:3)", "what_changes": "the site", "about": "These values are gathered from the members' own records, and the series may have further members that aren't given here. A pair of members is compared in the methods that have both. The methods disagree on it if two put it in opposite orders, each by more than any stated margin, and it's otherwise too close to tell if one is within that margin. Signs are counted likewise. A percentage is null where the mean size is within the margin. Agreement between methods doesn't show that they're right.", "quantities": [{"quantity": "the size of ⁷¹Ga's C_Q at a metal with a share of the trapped electrons at charge −1 (with two electrons trapped on metals), in MHz", "methods_and_checks": ["Plane-wave PAW DFT in VASP 6.6.1, with the potentials In_d, Ga_d_GW, Zn, O and H, at 450 eV, in a periodic amorphous cell of about 72 metal atoms, made self-consistent at the one k-point (¼, ¼, ¼). Each run begins with a rough one in PBEsol, which in a charged cell gives a BRMIX warning, as it starts from neutral atoms. Every run is a single point at a structure that r²SCAN relaxed in our DFT code, in a cell that a learned potential had quenched. A defect's structure is a minimum from a search about one site. It needn't be the lowest there, nor its charge the stable one. The cell has one defect for about 100 O, and a uniform background cancels any charge. Its O are matched to the perfect film's by the least movement, which also names any vacant site, and a distance from the defect is from the nearest of that site and its H. r²SCAN and LAK are meta-GGAs, and HSE06 is a screened hybrid. A quadrupole coupling, as NMR sees it, is C_Q = eQV_zz/h, where V_zz is the largest principal value in size of the electric field gradient at the nucleus, with the atoms at rest and no spin. η is that tensor's asymmetry, from 0 to 1, and near 1 the sign of C_Q means little. Q is 2.85783 for ²H, −25.58 for ¹⁷O, 772 for ¹¹⁵In, 107 for ⁷¹Ga and 122 for ⁶⁷Zn, in mb (Pyykkö, Mol. Phys. 116, 1328, 2018), the last good to 8%. The cores are frozen, so their polarisation is left out. The atoms described are any H, any hydroxyl's O, the nearest metal to any H on metal and, where electrons are trapped, the nearby metal or pair of metals whose spheres gain most s electrons in r²SCAN. Beside an H, those must also match the metals that hold the electrons in our DFT code. If that leaves no O or no metal, the most changed one is added, which is that within 4 Å whose 1s level the defect moves most, up or down. In, Ga and Zn count as bonded to O within 2.65, 2.35 and 2.5 Å, and to H within 2.45, 2.2 and 2.25, and H to O within 1.3. Against PySCF's r²SCAN with all electrons in 11 small molecules, the gradients at In, Ga and Zn were on average 10 to 12% too small with the usual potentials, and 2 to 4% with semicore ones, which free the next s and p shells. With either they were about 4% too small at O, and 3% too large at H. In four cells of amorphous InGaZnO₄, semicore potentials raised In's by 10%, Ga's by 9% and Zn's by 4%. No value here is corrected for that. In five defects' cells with the usual potentials, a cutoff of 600 eV or four k-points moved an element's in r²SCAN by under 1% on average. No larger cell was tried, and no second code has repeated a film. Against seven measured couplings of Zn, Ga and O in crystalline oxides and hydroxides, r²SCAN's median miss was 20%, which misses our bar of 15%, LAK's 20% and HSE06's 18%. r²SCAN's were 20 to 26% too small at three Ga, 43% at the one Zn, and up to 17% too large at three O. With semicore potentials, which we tried afterwards, its median miss was 18%. We found none at In or H, or in a film."], "members": [{"member": "cell 1, site 112, Ga 34 (3 O)", "note": "Its form leaves a lasting rearrangement of the film. Its form lies over another that a wider search found at its site. Its form is of a sort that in HSE06 is almost never as stable as charge +1, except in Ga-rich films with no In.", "r²SCAN": 19.5, "LAK": 20.3, "HSE06": 19.9}, {"member": "cell 5, site 106, Ga 26 (3 O)", "note": "Its form is of a sort that in HSE06 is almost never as stable as charge +1, except in Ga-rich films with no In.", "r²SCAN": 25.6, "LAK": 26.6, "HSE06": 26.4}, {"member": "cell 6, site 121, from a later search, Ga 27 (4 O)", "note": "Its form is shallow in r²SCAN, and may ionise in a larger cell. Its form lies over another that a wider search found at its site. Its form is of a sort that in HSE06 is almost never as stable as charge +1, except in Ga-rich films with no In.", "r²SCAN": 14.9, "LAK": 14.2, "HSE06": 15.2}, {"member": "cell 6, site 136, Ga 30 (3 O)", "note": "Its form is shallow in r²SCAN, and may ionise in a larger cell. Its form lies over another that a wider search found at its site. Its form is of a sort that in HSE06 is almost never as stable as charge +1, except in Ga-rich films with no In.", "r²SCAN": 16.3, "LAK": 17.5, "HSE06": 17.7}, {"note": "Its form is shallow in r²SCAN, and may ionise in a larger cell. Its form lies over another that a wider search found at its site. Its form is of a sort that in HSE06 is almost never as stable as charge +1, except in Ga-rich films with no In.", "r²SCAN": 14.9, "LAK": 15.4, "HSE06": 15.5}, {"member": "cell 7, site 72, Ga 31 (3 O)", "note": "Its form is shallow in r²SCAN, and may ionise in a larger cell. Its form lies over another that a wider search found at its site. Its form is of a sort that in HSE06 is almost never as stable as charge +1, except in Ga-rich films with no In.", "r²SCAN": 20.8, "LAK": 22.6, "HSE06": 21.9}], "agreement": {"margin": 0.2, "all methods": {"on_each_member's_sign": {"agree": 6, "disagree": 0}, "on_each_pair's_order": {"disagree": 0, "too_close_to_tell": 1}}, "LAK against r²SCAN": {"on_each_member's_sign": {"agree": 6, "disagree": 0}, "on_each_pair's_order": {"disagree": 0, "too_close_to_tell": 1}, "mean_difference": 0.767, "mean_absolute_difference_as_percent_of_the_mean_size": 5.4, "mean_absolute_difference_in_changes_between_members_as_percent_of_their_mean_size": 19.9}, "HSE06 against r²SCAN": {"on_each_member's_sign": {"agree": 6, "disagree": 0}, "on_each_pair's_order": {"disagree": 0, "too_close_to_tell": 1}, "mean_difference": 0.767, "mean_absolute_difference_as_percent_of_the_mean_size": 4.1, "mean_absolute_difference_in_changes_between_members_as_percent_of_their_mean_size": 10.5}}}, {"quantity": "the size of ²H's C_Q at an H on metal at charge +1, in MHz", "methods_and_checks": ["Plane-wave PAW DFT in VASP 6.6.1, with the potentials In_d, Ga_d_GW, Zn, O and H, at 450 eV, in a periodic amorphous cell of about 72 metal atoms, made self-consistent at the one k-point (¼, ¼, ¼). Each run begins with a rough one in PBEsol, which in a charged cell gives a BRMIX warning, as it starts from neutral atoms. Every run is a single point at a structure that r²SCAN relaxed in our DFT code, in a cell that a learned potential had quenched. A defect's structure is a minimum from a search about one site. It needn't be the lowest there, nor its charge the stable one. The cell has one defect for about 100 O, and a uniform background cancels any charge. Its O are matched to the perfect film's by the least movement, which also names any vacant site, and a distance from the defect is from the nearest of that site and its H. r²SCAN and LAK are meta-GGAs, and HSE06 is a screened hybrid. A quadrupole coupling, as NMR sees it, is C_Q = eQV_zz/h, where V_zz is the largest principal value in size of the electric field gradient at the nucleus, with the atoms at rest and no spin. η is that tensor's asymmetry, from 0 to 1, and near 1 the sign of C_Q means little. Q is 2.85783 for ²H, −25.58 for ¹⁷O, 772 for ¹¹⁵In, 107 for ⁷¹Ga and 122 for ⁶⁷Zn, in mb (Pyykkö, Mol. Phys. 116, 1328, 2018), the last good to 8%. The cores are frozen, so their polarisation is left out. The atoms described are any H, any hydroxyl's O, the nearest metal to any H on metal and, where electrons are trapped, the nearby metal or pair of metals whose spheres gain most s electrons in r²SCAN. Beside an H, those must also match the metals that hold the electrons in our DFT code. If that leaves no O or no metal, the most changed one is added, which is that within 4 Å whose 1s level the defect moves most, up or down. In, Ga and Zn count as bonded to O within 2.65, 2.35 and 2.5 Å, and to H within 2.45, 2.2 and 2.25, and H to O within 1.3. Against PySCF's r²SCAN with all electrons in 11 small molecules, the gradients at In, Ga and Zn were on average 10 to 12% too small with the usual potentials, and 2 to 4% with semicore ones, which free the next s and p shells. With either they were about 4% too small at O, and 3% too large at H. In four cells of amorphous InGaZnO₄, semicore potentials raised In's by 10%, Ga's by 9% and Zn's by 4%. No value here is corrected for that. In five defects' cells with the usual potentials, a cutoff of 600 eV or four k-points moved an element's in r²SCAN by under 1% on average. No larger cell was tried, and no second code has repeated a film. Against seven measured couplings of Zn, Ga and O in crystalline oxides and hydroxides, r²SCAN's median miss was 20%, which misses our bar of 15%, LAK's 20% and HSE06's 18%. r²SCAN's were 20 to 26% too small at three Ga, 43% at the one Zn, and up to 17% too large at three O. With semicore potentials, which we tried afterwards, its median miss was 18%. We found none at In or H, or in a film."], "members": [{"r²SCAN": 0.039, "LAK": 0.041, "HSE06": 0.04}, {"r²SCAN": 0.036, "LAK": 0.037, "HSE06": 0.037}, {"r²SCAN": 0.06, "LAK": 0.062, "HSE06": 0.061}, {"r²SCAN": 0.062, "LAK": 0.064, "HSE06": 0.063}, {"r²SCAN": 0.051, "LAK": 0.053, "HSE06": 0.053}, {"r²SCAN": 0.036, "LAK": 0.037, "HSE06": 0.037}, {"r²SCAN": 0.037, "LAK": 0.039, "HSE06": 0.038}, {"r²SCAN": 0.047, "LAK": 0.049, "HSE06": 0.048}, {"r²SCAN": 0.047, "LAK": 0.049, "HSE06": 0.049}, {"r²SCAN": 0.074, "LAK": 0.076, "HSE06": 0.077}, {"r²SCAN": 0.04, "LAK": 0.041, "HSE06": 0.043}, {"r²SCAN": 0.059, "LAK": 0.062, "HSE06": 0.061}, {"r²SCAN": 0.055, "LAK": 0.058, "HSE06": 0.057}, {"r²SCAN": 0.053, "LAK": 0.055, "HSE06": 0.055}, {"r²SCAN": 0.047, "LAK": 0.049, "HSE06": 0.047}, {"note": "Its form leaves a lasting rearrangement of the film.", "r²SCAN": 0.038, "LAK": 0.039, "HSE06": 0.04}, {"r²SCAN": 0.054, "LAK": 0.057, "HSE06": 0.056}, {"r²SCAN": 0.04, "LAK": 0.041, "HSE06": 0.042}, {"note": "Its form leaves a lasting rearrangement of the film.", "r²SCAN": 0.033, "LAK": 0.034, "HSE06": 0.035}, {"r²SCAN": 0.087, "LAK": 0.09, "HSE06": 0.088}]}, {"quantity": "the size of ²H's C_Q at an H on metal at charge −1 (with two electrons trapped on metals), in MHz", "methods_and_checks": ["Plane-wave PAW DFT in VASP 6.6.1, with the potentials In_d, Ga_d_GW, Zn, O and H, at 450 eV, in a periodic amorphous cell of about 72 metal atoms, made self-consistent at the one k-point (¼, ¼, ¼). Each run begins with a rough one in PBEsol, which in a charged cell gives a BRMIX warning, as it starts from neutral atoms. Every run is a single point at a structure that r²SCAN relaxed in our DFT code, in a cell that a learned potential had quenched. A defect's structure is a minimum from a search about one site. It needn't be the lowest there, nor its charge the stable one. The cell has one defect for about 100 O, and a uniform background cancels any charge. Its O are matched to the perfect film's by the least movement, which also names any vacant site, and a distance from the defect is from the nearest of that site and its H. r²SCAN and LAK are meta-GGAs, and HSE06 is a screened hybrid. A quadrupole coupling, as NMR sees it, is C_Q = eQV_zz/h, where V_zz is the largest principal value in size of the electric field gradient at the nucleus, with the atoms at rest and no spin. η is that tensor's asymmetry, from 0 to 1, and near 1 the sign of C_Q means little. Q is 2.85783 for ²H, −25.58 for ¹⁷O, 772 for ¹¹⁵In, 107 for ⁷¹Ga and 122 for ⁶⁷Zn, in mb (Pyykkö, Mol. Phys. 116, 1328, 2018), the last good to 8%. The cores are frozen, so their polarisation is left out. The atoms described are any H, any hydroxyl's O, the nearest metal to any H on metal and, where electrons are trapped, the nearby metal or pair of metals whose spheres gain most s electrons in r²SCAN. Beside an H, those must also match the metals that hold the electrons in our DFT code. If that leaves no O or no metal, the most changed one is added, which is that within 4 Å whose 1s level the defect moves most, up or down. In, Ga and Zn count as bonded to O within 2.65, 2.35 and 2.5 Å, and to H within 2.45, 2.2 and 2.25, and H to O within 1.3. Against PySCF's r²SCAN with all electrons in 11 small molecules, the gradients at In, Ga and Zn were on average 10 to 12% too small with the usual potentials, and 2 to 4% with semicore ones, which free the next s and p shells. With either they were about 4% too small at O, and 3% too large at H. In four cells of amorphous InGaZnO₄, semicore potentials raised In's by 10%, Ga's by 9% and Zn's by 4%. No value here is corrected for that. In five defects' cells with the usual potentials, a cutoff of 600 eV or four k-points moved an element's in r²SCAN by under 1% on average. No larger cell was tried, and no second code has repeated a film. Against seven measured couplings of Zn, Ga and O in crystalline oxides and hydroxides, r²SCAN's median miss was 20%, which misses our bar of 15%, LAK's 20% and HSE06's 18%. r²SCAN's were 20 to 26% too small at three Ga, 43% at the one Zn, and up to 17% too large at three O. With semicore potentials, which we tried afterwards, its median miss was 18%. We found none at In or H, or in a film."], "members": [{"note": "Its form leaves a lasting rearrangement of the film. Its form lies over another that a wider search found at its site. Its form is of a sort that in HSE06 is almost never as stable as charge +1, except in Ga-rich films with no In.", "r²SCAN": 0.065}, {"note": "Its form is shallow in r²SCAN, and may ionise in a larger cell. Its form leaves a lasting rearrangement of the film. Its form is of a sort that in HSE06 is almost never as stable as charge +1, except in Ga-rich films with no In.", "r²SCAN": 0.051, "LAK": 0.053, "HSE06": 0.052}, {"note": "Its form leaves a lasting rearrangement of the film. Its form is of a sort that in HSE06 is almost never as stable as charge +1, except in Ga-rich films with no In.", "r²SCAN": 0.053, "LAK": 0.054, "HSE06": 0.054}, {"note": "Its form is shallow in r²SCAN, and may ionise in a larger cell. Its form is of a sort that in HSE06 is almost never as stable as charge +1, except in Ga-rich films with no In.", "r²SCAN": 0.059, "LAK": 0.061, "HSE06": 0.06}, {"note": "Its form is shallow in r²SCAN, and may ionise in a larger cell. Its form lies over another that a wider search found at its site. Its form is of a sort that in HSE06 is almost never as stable as charge +1, except in Ga-rich films with no In.", "r²SCAN": 0.064}, {"note": "Its form is shallow in r²SCAN, and may ionise in a larger cell. Its form is of a sort that in HSE06 is almost never as stable as charge +1, except in Ga-rich films with no In.", "r²SCAN": 0.056, "LAK": 0.058, "HSE06": 0.057}, {"note": "Its form is shallow in r²SCAN, and may ionise in a larger cell. Its form lies over another that a wider search found at its site. Its form is of a sort that in HSE06 is almost never as stable as charge +1, except in Ga-rich films with no In.", "r²SCAN": 0.076, "LAK": 0.078, "HSE06": 0.078}, {"note": "Its form lies over another that a wider search found at its site. Its form is of a sort that in HSE06 is almost never as stable as charge +1, except in Ga-rich films with no In.", "LAK": 0.07}, {"note": "Its form is shallow in r²SCAN, and may ionise in a larger cell. Its form is of a sort that in HSE06 is almost never as stable as charge +1, except in Ga-rich films with no In. Its form relaxes to another structure in HSE06.", "r²SCAN": 0.045, "LAK": 0.047, "HSE06": 0.048}, {"note": "Its form is shallow in r²SCAN, and may ionise in a larger cell. Its form is of a sort that in HSE06 is almost never as stable as charge +1, except in Ga-rich films with no In. Its form relaxes to another structure in HSE06.", "r²SCAN": 0.051, "LAK": 0.053, "HSE06": 0.051}, {"note": "Its form is shallow in r²SCAN, and may ionise in a larger cell. Its form is of a sort that in HSE06 is almost never as stable as charge +1, except in Ga-rich films with no In.", "r²SCAN": 0.06, "LAK": 0.062, "HSE06": 0.062}, {"note": "Its form is shallow in r²SCAN, and may ionise in a larger cell. Its form is of a sort that in HSE06 is almost never as stable as charge +1, except in Ga-rich films with no In.", "r²SCAN": 0.055, "LAK": 0.057, "HSE06": 0.056}, {"note": "Its form is of a sort that in HSE06 is almost never as stable as charge +1, except in Ga-rich films with no In.", "r²SCAN": 0.046, "LAK": 0.048, "HSE06": 0.047}, {"note": "Its form is shallow in r²SCAN, and may ionise in a larger cell. Its form leaves a lasting rearrangement of the film. Its form is of a sort that in HSE06 is almost never as stable as charge +1, except in Ga-rich films with no In.", "r²SCAN": 0.054, "LAK": 0.056, "HSE06": 0.056}, {"note": "Its form is shallow in r²SCAN, and may ionise in a larger cell. Its form is of a sort that in HSE06 is almost never as stable as charge +1, except in Ga-rich films with no In.", "r²SCAN": 0.034, "LAK": 0.036, "HSE06": 0.037}, {"note": "Its form leaves a lasting rearrangement of the film. Its form lies over another that a wider search found at its site. Its form is of a sort that in HSE06 is almost never as stable as charge +1, except in Ga-rich films with no In.", "r²SCAN": 0.047, "LAK": 0.049, "HSE06": 0.047}, {"note": "Its form is shallow in r²SCAN, and may ionise in a larger cell. Its form lies over another that a wider search found at its site. Its form is of a sort that in HSE06 is almost never as stable as charge +1, except in Ga-rich films with no In.", "r²SCAN": 0.045, "LAK": 0.046, "HSE06": 0.048}, {"note": "Its form is shallow in r²SCAN, and may ionise in a larger cell. Its form leaves a lasting rearrangement of the film. Its form lies over another that a wider search found at its site. Its form is of a sort that in HSE06 is almost never as stable as charge +1, except in Ga-rich films with no In.", "r²SCAN": 0.072, "LAK": 0.075, "HSE06": 0.072}, {"note": "Its form is shallow in r²SCAN, and may ionise in a larger cell. Its form lies over another that a wider search found at its site. Its form is of a sort that in HSE06 is almost never as stable as charge +1, except in Ga-rich films with no In.", "LAK": 0.07, "HSE06": 0.07}, {"note": "Its form is shallow in r²SCAN, and may ionise in a larger cell. Its form lies over another that a wider search found at its site. Its form is of a sort that in HSE06 is almost never as stable as charge +1, except in Ga-rich films with no In.", "r²SCAN": 0.033, "LAK": 0.034, "HSE06": 0.035}, {"note": "Its form is shallow in r²SCAN, and may ionise in a larger cell. Its form is of a sort that in HSE06 is almost never as stable as charge +1, except in Ga-rich films with no In.", "r²SCAN": 0.045, "LAK": 0.046, "HSE06": 0.047}, {"note": "Its form is shallow in r²SCAN, and may ionise in a larger cell. Its form lies over another that a wider search found at its site. Its form is of a sort that in HSE06 is almost never as stable as charge +1, except in Ga-rich films with no In.", "r²SCAN": 0.034, "LAK": 0.036, "HSE06": 0.036}, {"note": "Its form is shallow in r²SCAN, and may ionise in a larger cell. Its form is of a sort that in HSE06 is almost never as stable as charge +1, except in Ga-rich films with no In.", "r²SCAN": 0.048, "LAK": 0.05, "HSE06": 0.049}, {"note": "Its form is shallow in r²SCAN, and may ionise in a larger cell. Its form lies over another that a wider search found at its site. Its form is of a sort that in HSE06 is almost never as stable as charge +1, except in Ga-rich films with no In.", "r²SCAN": 0.062, "LAK": 0.064, "HSE06": 0.062}, {"note": "Its form leaves a lasting rearrangement of the film. Its form is of a sort that in HSE06 is almost never as stable as charge +1, except in Ga-rich films with no In. Its form relaxes to another structure in HSE06.", "r²SCAN": 0.09, "LAK": 0.093, "HSE06": 0.091}]}, {"quantity": "the size of ¹¹⁵In's C_Q at a metal with a share of the trapped electrons at charge −1 (with two electrons trapped on metals), in MHz", "methods_and_checks": ["Plane-wave PAW DFT in VASP 6.6.1, with the potentials In_d, Ga_d_GW, Zn, O and H, at 450 eV, in a periodic amorphous cell of about 72 metal atoms, made self-consistent at the one k-point (¼, ¼, ¼). Each run begins with a rough one in PBEsol, which in a charged cell gives a BRMIX warning, as it starts from neutral atoms. Every run is a single point at a structure that r²SCAN relaxed in our DFT code, in a cell that a learned potential had quenched. A defect's structure is a minimum from a search about one site. It needn't be the lowest there, nor its charge the stable one. The cell has one defect for about 100 O, and a uniform background cancels any charge. Its O are matched to the perfect film's by the least movement, which also names any vacant site, and a distance from the defect is from the nearest of that site and its H. r²SCAN and LAK are meta-GGAs, and HSE06 is a screened hybrid. A quadrupole coupling, as NMR sees it, is C_Q = eQV_zz/h, where V_zz is the largest principal value in size of the electric field gradient at the nucleus, with the atoms at rest and no spin. η is that tensor's asymmetry, from 0 to 1, and near 1 the sign of C_Q means little. Q is 2.85783 for ²H, −25.58 for ¹⁷O, 772 for ¹¹⁵In, 107 for ⁷¹Ga and 122 for ⁶⁷Zn, in mb (Pyykkö, Mol. Phys. 116, 1328, 2018), the last good to 8%. The cores are frozen, so their polarisation is left out. The atoms described are any H, any hydroxyl's O, the nearest metal to any H on metal and, where electrons are trapped, the nearby metal or pair of metals whose spheres gain most s electrons in r²SCAN. Beside an H, those must also match the metals that hold the electrons in our DFT code. If that leaves no O or no metal, the most changed one is added, which is that within 4 Å whose 1s level the defect moves most, up or down. In, Ga and Zn count as bonded to O within 2.65, 2.35 and 2.5 Å, and to H within 2.45, 2.2 and 2.25, and H to O within 1.3. Against PySCF's r²SCAN with all electrons in 11 small molecules, the gradients at In, Ga and Zn were on average 10 to 12% too small with the usual potentials, and 2 to 4% with semicore ones, which free the next s and p shells. With either they were about 4% too small at O, and 3% too large at H. In four cells of amorphous InGaZnO₄, semicore potentials raised In's by 10%, Ga's by 9% and Zn's by 4%. No value here is corrected for that. In five defects' cells with the usual potentials, a cutoff of 600 eV or four k-points moved an element's in r²SCAN by under 1% on average. No larger cell was tried, and no second code has repeated a film. Against seven measured couplings of Zn, Ga and O in crystalline oxides and hydroxides, r²SCAN's median miss was 20%, which misses our bar of 15%, LAK's 20% and HSE06's 18%. r²SCAN's were 20 to 26% too small at three Ga, 43% at the one Zn, and up to 17% too large at three O. With semicore potentials, which we tried afterwards, its median miss was 18%. We found none at In or H, or in a film."], "members": [{"member": "cell 1, site 112, In 3 (4 O)", "note": "Its form leaves a lasting rearrangement of the film. Its form lies over another that a wider search found at its site. Its form is of a sort that in HSE06 is almost never as stable as charge +1, except in Ga-rich films with no In.", "r²SCAN": 318.0, "LAK": 330.0, "HSE06": 336.0}, {"member": "cell 1, site 112, from a later search, In 9 (3 O and 1 H)", "note": "Its form is shallow in r²SCAN, and may ionise in a larger cell. Its form leaves a lasting rearrangement of the film. Its form is of a sort that in HSE06 is almost never as stable as charge +1, except in Ga-rich films with no In.", "r²SCAN": 288.0, "LAK": 299.0, "HSE06": 308.0}, {"note": "Its form leaves a lasting rearrangement of the film. Its form is of a sort that in HSE06 is almost never as stable as charge +1, except in Ga-rich films with no In.", "r²SCAN": 230.0, "LAK": 241.0, "HSE06": 243.0}, {"note": "Its form leaves a lasting rearrangement of the film. Its form is of a sort that in HSE06 is almost never as stable as charge +1, except in Ga-rich films with no In.", "r²SCAN": 220.0, "LAK": 223.0, "HSE06": 237.0}, {"member": "cell 1, site 143, In 17 (4 O)", "note": "Its form is shallow in r²SCAN, and may ionise in a larger cell. Its form is of a sort that in HSE06 is almost never as stable as charge +1, except in Ga-rich films with no In.", "r²SCAN": 304.0, "LAK": 309.0, "HSE06": 322.0}, {"member": "cell 1, site 143, In 22 (4 O)", "note": "Its form is shallow in r²SCAN, and may ionise in a larger cell. Its form is of a sort that in HSE06 is almost never as stable as charge +1, except in Ga-rich films with no In.", "r²SCAN": 328.0, "LAK": 335.0, "HSE06": 345.0}, {"member": "cell 2, site 126, In 15 (4 O)", "note": "Its form is shallow in r²SCAN, and may ionise in a larger cell. Its form lies over another that a wider search found at its site. Its form is of a sort that in HSE06 is almost never as stable as charge +1, except in Ga-rich films with no In.", "r²SCAN": 494.0, "LAK": 505.0, "HSE06": 523.0}, {"member": "cell 2, site 126, from a later search, In 8 (3 O)", "note": "Its form is shallow in r²SCAN, and may ionise in a larger cell. Its form is of a sort that in HSE06 is almost never as stable as charge +1, except in Ga-rich films with no In.", "r²SCAN": 435.0, "LAK": 452.0, "HSE06": 459.0}, {"member": "cell 2, site 155, In 14 (4 O and 1 H)", "note": "Its form is shallow in r²SCAN, and may ionise in a larger cell. Its form lies over another that a wider search found at its site. Its form is of a sort that in HSE06 is almost never as stable as charge +1, except in Ga-rich films with no In.", "r²SCAN": 564.0, "LAK": 571.0, "HSE06": 595.0}, {"note": "Its form lies over another that a wider search found at its site. Its form is of a sort that in HSE06 is almost never as stable as charge +1, except in Ga-rich films with no In.", "r²SCAN": 312.0, "LAK": 325.0, "HSE06": 331.0}, {"member": "cell 3, site 121, In 22 (3 O)", "note": "Its form is shallow in r²SCAN, and may ionise in a larger cell. Its form is of a sort that in HSE06 is almost never as stable as charge +1, except in Ga-rich films with no In. Its form relaxes to another structure in HSE06.", "r²SCAN": 323.0, "LAK": 323.0, "HSE06": 338.0}, {"member": "cell 3, site 121, In 8 (5 O)", "note": "Its form is shallow in r²SCAN, and may ionise in a larger cell. Its form is of a sort that in HSE06 is almost never as stable as charge +1, except in Ga-rich films with no In. Its form relaxes to another structure in HSE06.", "LAK": 165.0, "HSE06": 176.0}, {"member": "cell 3, site 151, In 21 (4 O)", "note": "Its form is shallow in r²SCAN, and may ionise in a larger cell. Its form is of a sort that in HSE06 is almost never as stable as charge +1, except in Ga-rich films with no In. Its form relaxes to another structure in HSE06.", "r²SCAN": 306.0, "LAK": 316.0, "HSE06": 335.0}, {"member": "cell 4, site 109, In 16 (5 O)", "note": "Its form is shallow in r²SCAN, and may ionise in a larger cell. Its form is of a sort that in HSE06 is almost never as stable as charge +1, except in Ga-rich films with no In.", "r²SCAN": 377.0, "LAK": 392.0, "HSE06": 410.0}, {"note": "Its form is shallow in r²SCAN, and may ionise in a larger cell. Its form is of a sort that in HSE06 is almost never as stable as charge +1, except in Ga-rich films with no In.", "r²SCAN": 185.0, "LAK": 200.0, "HSE06": 200.0}, {"member": "cell 5, site 106, In 10 (4 O)", "note": "Its form is of a sort that in HSE06 is almost never as stable as charge +1, except in Ga-rich films with no In.", "r²SCAN": 235.0, "LAK": 243.0, "HSE06": 251.0}, {"member": "cell 5, site 154, In 9 (4 O)", "note": "Its form is shallow in r²SCAN, and may ionise in a larger cell. Its form leaves a lasting rearrangement of the film. Its form is of a sort that in HSE06 is almost never as stable as charge +1, except in Ga-rich films with no In.", "r²SCAN": 273.0, "LAK": 286.0, "HSE06": 295.0}, {"member": "cell 5, site 88, In 19 (4 O)", "note": "Its form is shallow in r²SCAN, and may ionise in a larger cell. Its form is of a sort that in HSE06 is almost never as stable as charge +1, except in Ga-rich films with no In.", "r²SCAN": 431.0, "LAK": 430.0, "HSE06": 454.0}, {"member": "cell 6, site 119, In 17 (4 O)", "note": "Its form leaves a lasting rearrangement of the film. Its form lies over another that a wider search found at its site. Its form is of a sort that in HSE06 is almost never as stable as charge +1, except in Ga-rich films with no In.", "r²SCAN": 424.0, "LAK": 439.0, "HSE06": 447.0}, {"member": "cell 6, site 119, from a later search, In 10 (4 O)", "note": "Its form is shallow in r²SCAN, and may ionise in a larger cell. Its form lies over another that a wider search found at its site. Its form is of a sort that in HSE06 is almost never as stable as charge +1, except in Ga-rich films with no In.", "r²SCAN": 298.0, "LAK": 315.0, "HSE06": 318.0}, {"member": "cell 6, site 121, In 1 (4 O)", "note": "Its form is shallow in r²SCAN, and may ionise in a larger cell. Its form leaves a lasting rearrangement of the film. Its form lies over another that a wider search found at its site. Its form is of a sort that in HSE06 is almost never as stable as charge +1, except in Ga-rich films with no In.", "r²SCAN": 158.0, "LAK": 167.0, "HSE06": 176.0}, {"member": "cell 6, site 121, from a later search, In 1 (4 O)", "note": "Its form is shallow in r²SCAN, and may ionise in a larger cell. Its form lies over another that a wider search found at its site. Its form is of a sort that in HSE06 is almost never as stable as charge +1, except in Ga-rich films with no In.", "r²SCAN": 240.0, "LAK": 258.0, "HSE06": 263.0}, {"member": "cell 6, site 136, from a later search, In 14 (3 O)", "note": "Its form is shallow in r²SCAN, and may ionise in a larger cell. Its form is of a sort that in HSE06 is almost never as stable as charge +1, except in Ga-rich films with no In.", "r²SCAN": 229.0, "LAK": 240.0, "HSE06": 246.0}, {"note": "Its form is shallow in r²SCAN, and may ionise in a larger cell. Its form is of a sort that in HSE06 is almost never as stable as charge +1, except in Ga-rich films with no In.", "r²SCAN": 174.0, "LAK": 177.0, "HSE06": 182.0}, {"note": "Its form is shallow in r²SCAN, and may ionise in a larger cell. Its form is of a sort that in HSE06 is almost never as stable as charge +1, except in Ga-rich films with no In.", "r²SCAN": 406.0, "LAK": 418.0, "HSE06": 432.0}, {"member": "cell 7, site 80, In 16 (5 O)", "note": "Its form leaves a lasting rearrangement of the film. Its form is of a sort that in HSE06 is almost never as stable as charge +1, except in Ga-rich films with no In. Its form relaxes to another structure in HSE06.", "r²SCAN": 427.0, "LAK": 441.0, "HSE06": 449.0}, {"member": "cell 7, site 80, In 4 (4 O)", "note": "Its form leaves a lasting rearrangement of the film. Its form is of a sort that in HSE06 is almost never as stable as charge +1, except in Ga-rich films with no In. Its form relaxes to another structure in HSE06.", "r²SCAN": 331.0, "LAK": 339.0, "HSE06": 349.0}]}, {"quantity": "the size of ¹¹⁵In's C_Q at the nearest metal to an H on metal at charge +1, in MHz", "methods_and_checks": ["Plane-wave PAW DFT in VASP 6.6.1, with the potentials In_d, Ga_d_GW, Zn, O and H, at 450 eV, in a periodic amorphous cell of about 72 metal atoms, made self-consistent at the one k-point (¼, ¼, ¼). Each run begins with a rough one in PBEsol, which in a charged cell gives a BRMIX warning, as it starts from neutral atoms. Every run is a single point at a structure that r²SCAN relaxed in our DFT code, in a cell that a learned potential had quenched. A defect's structure is a minimum from a search about one site. It needn't be the lowest there, nor its charge the stable one. The cell has one defect for about 100 O, and a uniform background cancels any charge. Its O are matched to the perfect film's by the least movement, which also names any vacant site, and a distance from the defect is from the nearest of that site and its H. r²SCAN and LAK are meta-GGAs, and HSE06 is a screened hybrid. A quadrupole coupling, as NMR sees it, is C_Q = eQV_zz/h, where V_zz is the largest principal value in size of the electric field gradient at the nucleus, with the atoms at rest and no spin. η is that tensor's asymmetry, from 0 to 1, and near 1 the sign of C_Q means little. Q is 2.85783 for ²H, −25.58 for ¹⁷O, 772 for ¹¹⁵In, 107 for ⁷¹Ga and 122 for ⁶⁷Zn, in mb (Pyykkö, Mol. Phys. 116, 1328, 2018), the last good to 8%. The cores are frozen, so their polarisation is left out. The atoms described are any H, any hydroxyl's O, the nearest metal to any H on metal and, where electrons are trapped, the nearby metal or pair of metals whose spheres gain most s electrons in r²SCAN. Beside an H, those must also match the metals that hold the electrons in our DFT code. If that leaves no O or no metal, the most changed one is added, which is that within 4 Å whose 1s level the defect moves most, up or down. In, Ga and Zn count as bonded to O within 2.65, 2.35 and 2.5 Å, and to H within 2.45, 2.2 and 2.25, and H to O within 1.3. Against PySCF's r²SCAN with all electrons in 11 small molecules, the gradients at In, Ga and Zn were on average 10 to 12% too small with the usual potentials, and 2 to 4% with semicore ones, which free the next s and p shells. With either they were about 4% too small at O, and 3% too large at H. In four cells of amorphous InGaZnO₄, semicore potentials raised In's by 10%, Ga's by 9% and Zn's by 4%. No value here is corrected for that. In five defects' cells with the usual potentials, a cutoff of 600 eV or four k-points moved an element's in r²SCAN by under 1% on average. No larger cell was tried, and no second code has repeated a film. Against seven measured couplings of Zn, Ga and O in crystalline oxides and hydroxides, r²SCAN's median miss was 20%, which misses our bar of 15%, LAK's 20% and HSE06's 18%. r²SCAN's were 20 to 26% too small at three Ga, 43% at the one Zn, and up to 17% too large at three O. With semicore potentials, which we tried afterwards, its median miss was 18%. We found none at In or H, or in a film."], "members": [{"member": "cell 1, site 112, In 9 (4 O and 1 H)", "r²SCAN": 258.0, "LAK": 255.0, "HSE06": 271.0}, {"member": "cell 3, site 135, In 2 (5 O and 1 H)", "r²SCAN": 167.0, "LAK": 165.0, "HSE06": 175.0}, {"member": "cell 3, site 151, In 12 (5 O and 1 H)", "r²SCAN": 156.0, "LAK": 154.0}, {"member": "cell 5, site 154, In 1 (5 O and 1 H)", "r²SCAN": 104.0, "LAK": 102.0, "HSE06": 107.0}, {"member": "cell 6, site 119, In 10 (4 O and 1 H)", "r²SCAN": 414.0, "LAK": 414.0, "HSE06": 434.0}, {"member": "cell 6, site 121, In 1 (4 O and 1 H)", "note": "Its form leaves a lasting rearrangement of the film.", "r²SCAN": 224.0, "LAK": 220.0, "HSE06": 236.0}, {"member": "cell 6, site 136, In 14 (4 O and 1 H)", "r²SCAN": 227.0, "LAK": 228.0, "HSE06": 238.0}]}, {"quantity": "the size of ¹⁷O's C_Q at the most changed O within 4 Å at charge +1, in MHz", "methods_and_checks": ["Plane-wave PAW DFT in VASP 6.6.1, with the potentials In_d, Ga_d_GW, Zn, O and H, at 450 eV, in a periodic amorphous cell of about 72 metal atoms, made self-consistent at the one k-point (¼, ¼, ¼). Each run begins with a rough one in PBEsol, which in a charged cell gives a BRMIX warning, as it starts from neutral atoms. Every run is a single point at a structure that r²SCAN relaxed in our DFT code, in a cell that a learned potential had quenched. A defect's structure is a minimum from a search about one site. It needn't be the lowest there, nor its charge the stable one. The cell has one defect for about 100 O, and a uniform background cancels any charge. Its O are matched to the perfect film's by the least movement, which also names any vacant site, and a distance from the defect is from the nearest of that site and its H. r²SCAN and LAK are meta-GGAs, and HSE06 is a screened hybrid. A quadrupole coupling, as NMR sees it, is C_Q = eQV_zz/h, where V_zz is the largest principal value in size of the electric field gradient at the nucleus, with the atoms at rest and no spin. η is that tensor's asymmetry, from 0 to 1, and near 1 the sign of C_Q means little. Q is 2.85783 for ²H, −25.58 for ¹⁷O, 772 for ¹¹⁵In, 107 for ⁷¹Ga and 122 for ⁶⁷Zn, in mb (Pyykkö, Mol. Phys. 116, 1328, 2018), the last good to 8%. The cores are frozen, so their polarisation is left out. The atoms described are any H, any hydroxyl's O, the nearest metal to any H on metal and, where electrons are trapped, the nearby metal or pair of metals whose spheres gain most s electrons in r²SCAN. Beside an H, those must also match the metals that hold the electrons in our DFT code. If that leaves no O or no metal, the most changed one is added, which is that within 4 Å whose 1s level the defect moves most, up or down. In, Ga and Zn count as bonded to O within 2.65, 2.35 and 2.5 Å, and to H within 2.45, 2.2 and 2.25, and H to O within 1.3. Against PySCF's r²SCAN with all electrons in 11 small molecules, the gradients at In, Ga and Zn were on average 10 to 12% too small with the usual potentials, and 2 to 4% with semicore ones, which free the next s and p shells. With either they were about 4% too small at O, and 3% too large at H. In four cells of amorphous InGaZnO₄, semicore potentials raised In's by 10%, Ga's by 9% and Zn's by 4%. No value here is corrected for that. In five defects' cells with the usual potentials, a cutoff of 600 eV or four k-points moved an element's in r²SCAN by under 1% on average. No larger cell was tried, and no second code has repeated a film. Against seven measured couplings of Zn, Ga and O in crystalline oxides and hydroxides, r²SCAN's median miss was 20%, which misses our bar of 15%, LAK's 20% and HSE06's 18%. r²SCAN's were 20 to 26% too small at three Ga, 43% at the one Zn, and up to 17% too large at three O. With semicore potentials, which we tried afterwards, its median miss was 18%. We found none at In or H, or in a film."], "members": [{"member": "cell 1, site 112, O 129 (InGaZn2)", "r²SCAN": 1.93, "LAK": 1.81, "HSE06": 2.06}, {"r²SCAN": 0.88, "LAK": 0.8, "HSE06": 1.01}, {"member": "cell 1, site 143, O 83 (In2Zn2)", "r²SCAN": 3.84, "LAK": 3.59, "HSE06": 3.99}, {"member": "cell 2, site 126, O 101 (In3)", "r²SCAN": 5.04, "LAK": 4.54, "HSE06": 5.38}, {"member": "cell 2, site 155, O 151 (InGaZn2)", "r²SCAN": 4.42, "LAK": 4.19, "HSE06": 4.57}, {"member": "cell 3, site 121, O 123 (In2Zn2)", "r²SCAN": 1.45, "LAK": 1.37, "HSE06": 1.55}, {"member": "cell 3, site 135, O 87 (In3Zn)", "r²SCAN": 2.04, "LAK": 1.97, "HSE06": 2.16}, {"member": "cell 3, site 151, O 110 (In3Ga)", "r²SCAN": 3.14, "LAK": 2.97, "HSE06": 3.21}, {"member": "cell 4, site 109, O 150 (In2GaZn)", "r²SCAN": 4.7, "LAK": 4.45, "HSE06": 4.84}, {"r²SCAN": 1.56, "LAK": 1.45, "HSE06": 1.71}, {"member": "cell 4, site 84, O 84 (In2Ga)", "r²SCAN": 2.7, "LAK": 2.54, "HSE06": 2.86}, {"member": "cell 5, site 106, O 112 (GaZn3)", "r²SCAN": 1.42, "LAK": 1.29, "HSE06": 1.43}, {"member": "cell 5, site 154, O 141 (InGaZn2)", "r²SCAN": 1.57, "LAK": 1.45, "HSE06": 1.69}, {"r²SCAN": 2.68, "LAK": 2.56, "HSE06": 2.79}, {"member": "cell 6, site 119, O 92 (InZn3)", "r²SCAN": 1.67, "LAK": 1.54, "HSE06": 1.8}, {"member": "cell 6, site 121, O 89 (InGaZn2)", "note": "Its form leaves a lasting rearrangement of the film.", "r²SCAN": 4.03, "LAK": 3.81, "HSE06": 4.23}, {"member": "cell 6, site 136, O 125 (In3Ga)", "r²SCAN": 2.62, "LAK": 2.58, "HSE06": 2.69}, {"r²SCAN": 1.93, "LAK": 1.79, "HSE06": 2.03}, {"member": "cell 7, site 72, O 89 (GaZn2)", "note": "Its form leaves a lasting rearrangement of the film.", "r²SCAN": 2.43, "LAK": 2.28, "HSE06": 2.54}, {"member": "cell 7, site 80, O 133 (InGaZn2)", "r²SCAN": 2.97, "LAK": 2.83, "HSE06": 3.13}]}, {"quantity": "the size of ¹⁷O's C_Q at the most changed O within 4 Å at charge −1 (with two electrons trapped on metals), in MHz", "methods_and_checks": ["Plane-wave PAW DFT in VASP 6.6.1, with the potentials In_d, Ga_d_GW, Zn, O and H, at 450 eV, in a periodic amorphous cell of about 72 metal atoms, made self-consistent at the one k-point (¼, ¼, ¼). Each run begins with a rough one in PBEsol, which in a charged cell gives a BRMIX warning, as it starts from neutral atoms. Every run is a single point at a structure that r²SCAN relaxed in our DFT code, in a cell that a learned potential had quenched. A defect's structure is a minimum from a search about one site. It needn't be the lowest there, nor its charge the stable one. The cell has one defect for about 100 O, and a uniform background cancels any charge. Its O are matched to the perfect film's by the least movement, which also names any vacant site, and a distance from the defect is from the nearest of that site and its H. r²SCAN and LAK are meta-GGAs, and HSE06 is a screened hybrid. A quadrupole coupling, as NMR sees it, is C_Q = eQV_zz/h, where V_zz is the largest principal value in size of the electric field gradient at the nucleus, with the atoms at rest and no spin. η is that tensor's asymmetry, from 0 to 1, and near 1 the sign of C_Q means little. Q is 2.85783 for ²H, −25.58 for ¹⁷O, 772 for ¹¹⁵In, 107 for ⁷¹Ga and 122 for ⁶⁷Zn, in mb (Pyykkö, Mol. Phys. 116, 1328, 2018), the last good to 8%. The cores are frozen, so their polarisation is left out. The atoms described are any H, any hydroxyl's O, the nearest metal to any H on metal and, where electrons are trapped, the nearby metal or pair of metals whose spheres gain most s electrons in r²SCAN. Beside an H, those must also match the metals that hold the electrons in our DFT code. If that leaves no O or no metal, the most changed one is added, which is that within 4 Å whose 1s level the defect moves most, up or down. In, Ga and Zn count as bonded to O within 2.65, 2.35 and 2.5 Å, and to H within 2.45, 2.2 and 2.25, and H to O within 1.3. Against PySCF's r²SCAN with all electrons in 11 small molecules, the gradients at In, Ga and Zn were on average 10 to 12% too small with the usual potentials, and 2 to 4% with semicore ones, which free the next s and p shells. With either they were about 4% too small at O, and 3% too large at H. In four cells of amorphous InGaZnO₄, semicore potentials raised In's by 10%, Ga's by 9% and Zn's by 4%. No value here is corrected for that. In five defects' cells with the usual potentials, a cutoff of 600 eV or four k-points moved an element's in r²SCAN by under 1% on average. No larger cell was tried, and no second code has repeated a film. Against seven measured couplings of Zn, Ga and O in crystalline oxides and hydroxides, r²SCAN's median miss was 20%, which misses our bar of 15%, LAK's 20% and HSE06's 18%. r²SCAN's were 20 to 26% too small at three Ga, 43% at the one Zn, and up to 17% too large at three O. With semicore potentials, which we tried afterwards, its median miss was 18%. We found none at In or H, or in a film."], "members": [{"member": "cell 1, site 112, O 144 (InGaZn2)", "note": "Its form leaves a lasting rearrangement of the film. Its form lies over another that a wider search found at its site. Its form is of a sort that in HSE06 is almost never as stable as charge +1, except in Ga-rich films with no In.", "r²SCAN": 2.63, "LAK": 2.44, "HSE06": 2.75}, {"member": "cell 1, site 112, from a later search, O 148 (InZn3)", "note": "Its form is shallow in r²SCAN, and may ionise in a larger cell. Its form leaves a lasting rearrangement of the film. Its form is of a sort that in HSE06 is almost never as stable as charge +1, except in Ga-rich films with no In.", "r²SCAN": 1.45, "LAK": 1.33, "HSE06": 1.58}, {"note": "Its form leaves a lasting rearrangement of the film. Its form is of a sort that in HSE06 is almost never as stable as charge +1, except in Ga-rich films with no In.", "r²SCAN": 2.2, "LAK": 2.1, "HSE06": 2.3}, {"member": "cell 1, site 143, O 122 (In2Zn2)", "note": "Its form is shallow in r²SCAN, and may ionise in a larger cell. Its form is of a sort that in HSE06 is almost never as stable as charge +1, except in Ga-rich films with no In.", "r²SCAN": 2.78, "LAK": 2.72, "HSE06": 3.04}, {"member": "cell 2, site 126, O 143 (InGaZn)", "note": "Its form is shallow in r²SCAN, and may ionise in a larger cell. Its form lies over another that a wider search found at its site. Its form is of a sort that in HSE06 is almost never as stable as charge +1, except in Ga-rich films with no In.", "r²SCAN": 4.56, "LAK": 4.2, "HSE06": 4.79}, {"member": "cell 2, site 126, from a later search, O 143 (InZn2)", "note": "Its form is shallow in r²SCAN, and may ionise in a larger cell. Its form is of a sort that in HSE06 is almost never as stable as charge +1, except in Ga-rich films with no In.", "r²SCAN": 4.65, "LAK": 4.27, "HSE06": 4.85}, {"member": "cell 2, site 155, O 78 (InGaZn)", "note": "Its form is shallow in r²SCAN, and may ionise in a larger cell. Its form lies over another that a wider search found at its site. Its form is of a sort that in HSE06 is almost never as stable as charge +1, except in Ga-rich films with no In.", "r²SCAN": 4.08, "LAK": 3.8, "HSE06": 4.27}, {"note": "Its form lies over another that a wider search found at its site. Its form is of a sort that in HSE06 is almost never as stable as charge +1, except in Ga-rich films with no In.", "r²SCAN": 5.05, "LAK": 4.77, "HSE06": 5.26}, {"member": "cell 3, site 121, O 151 (InGaZn2)", "note": "Its form is shallow in r²SCAN, and may ionise in a larger cell. Its form is of a sort that in HSE06 is almost never as stable as charge +1, except in Ga-rich films with no In. Its form relaxes to another structure in HSE06.", "r²SCAN": 2.26, "LAK": 2.18, "HSE06": 2.39}, {"member": "cell 3, site 151, O 152 (InZn2)", "note": "Its form is shallow in r²SCAN, and may ionise in a larger cell. Its form is of a sort that in HSE06 is almost never as stable as charge +1, except in Ga-rich films with no In. Its form relaxes to another structure in HSE06.", "r²SCAN": 4.08, "LAK": 3.79, "HSE06": 4.26}, {"member": "cell 4, site 109, O 150 (In2GaZn)", "note": "Its form is shallow in r²SCAN, and may ionise in a larger cell. Its form is of a sort that in HSE06 is almost never as stable as charge +1, except in Ga-rich films with no In.", "r²SCAN": 3.77, "LAK": 3.53, "HSE06": 3.87}, {"note": "Its form is shallow in r²SCAN, and may ionise in a larger cell. Its form is of a sort that in HSE06 is almost never as stable as charge +1, except in Ga-rich films with no In.", "r²SCAN": 1.47, "LAK": 1.41, "HSE06": 1.51}, {"member": "cell 5, site 106, O 112 (Zn3)", "note": "Its form is of a sort that in HSE06 is almost never as stable as charge +1, except in Ga-rich films with no In.", "r²SCAN": 5.86, "LAK": 5.48, "HSE06": 5.98}, {"member": "cell 5, site 154, O 89 (InZn2)", "note": "Its form is shallow in r²SCAN, and may ionise in a larger cell. Its form leaves a lasting rearrangement of the film. Its form is of a sort that in HSE06 is almost never as stable as charge +1, except in Ga-rich films with no In.", "r²SCAN": 3.99, "LAK": 3.58, "HSE06": 4.25}, {"member": "cell 5, site 88, O 114 (In2GaZn)", "note": "Its form is shallow in r²SCAN, and may ionise in a larger cell. Its form is of a sort that in HSE06 is almost never as stable as charge +1, except in Ga-rich films with no In.", "r²SCAN": 2.25, "LAK": 2.12, "HSE06": 2.32}, {"member": "cell 6, site 119, O 93 (InZn2)", "note": "Its form leaves a lasting rearrangement of the film. Its form lies over another that a wider search found at its site. Its form is of a sort that in HSE06 is almost never as stable as charge +1, except in Ga-rich films with no In.", "r²SCAN": 4.14, "LAK": 3.79, "HSE06": 4.34}, {"member": "cell 6, site 119, from a later search, O 93 (In2Zn3)", "note": "Its form is shallow in r²SCAN, and may ionise in a larger cell. Its form lies over another that a wider search found at its site. Its form is of a sort that in HSE06 is almost never as stable as charge +1, except in Ga-rich films with no In.", "r²SCAN": 2.55, "LAK": 2.45, "HSE06": 2.62}, {"member": "cell 6, site 121, O 151 (GaZn2)", "note": "Its form is shallow in r²SCAN, and may ionise in a larger cell. Its form leaves a lasting rearrangement of the film. Its form lies over another that a wider search found at its site. Its form is of a sort that in HSE06 is almost never as stable as charge +1, except in Ga-rich films with no In.", "r²SCAN": 2.94, "LAK": 2.75, "HSE06": 3.07}, {"member": "cell 6, site 121, from a later search, O 151 (GaZn2)", "note": "Its form is shallow in r²SCAN, and may ionise in a larger cell. Its form lies over another that a wider search found at its site. Its form is of a sort that in HSE06 is almost never as stable as charge +1, except in Ga-rich films with no In.", "r²SCAN": 4.79, "LAK": 4.57, "HSE06": 4.93}, {"member": "cell 6, site 136, O 132 (In3Zn2)", "note": "Its form is shallow in r²SCAN, and may ionise in a larger cell. Its form lies over another that a wider search found at its site. Its form is of a sort that in HSE06 is almost never as stable as charge +1, except in Ga-rich films with no In.", "r²SCAN": 1.93, "LAK": 1.84, "HSE06": 1.97}, {"member": "cell 6, site 136, from a later search, O 74 (In3)", "note": "Its form is shallow in r²SCAN, and may ionise in a larger cell. Its form is of a sort that in HSE06 is almost never as stable as charge +1, except in Ga-rich films with no In.", "r²SCAN": 3.96, "LAK": 3.63, "HSE06": 4.25}, {"note": "Its form is shallow in r²SCAN, and may ionise in a larger cell. Its form lies over another that a wider search found at its site. Its form is of a sort that in HSE06 is almost never as stable as charge +1, except in Ga-rich films with no In.", "r²SCAN": 5.15, "LAK": 4.82, "HSE06": 5.35}, {"note": "Its form is shallow in r²SCAN, and may ionise in a larger cell. Its form is of a sort that in HSE06 is almost never as stable as charge +1, except in Ga-rich films with no In.", "r²SCAN": 3.79, "LAK": 3.48, "HSE06": 4.07}, {"member": "cell 7, site 72, O 141 (InZn3)", "note": "Its form is shallow in r²SCAN, and may ionise in a larger cell. Its form lies over another that a wider search found at its site. Its form is of a sort that in HSE06 is almost never as stable as charge +1, except in Ga-rich films with no In.", "r²SCAN": 1.79, "LAK": 1.69, "HSE06": 1.87}, {"member": "cell 7, site 80, O 133 (InGaZn2)", "note": "Its form leaves a lasting rearrangement of the film. Its form is of a sort that in HSE06 is almost never as stable as charge +1, except in Ga-rich films with no In. Its form relaxes to another structure in HSE06.", "r²SCAN": 2.55, "LAK": 2.46, "HSE06": 2.67}], "agreement": {"margin": 0.02, "all methods": {"on_each_member's_sign": {"agree": 25, "disagree": 0}, "on_each_pair's_order": {"agree": 285, "disagree": 3, "too_close_to_tell": 12}}, "LAK against r²SCAN": {"on_each_member's_sign": {"agree": 25, "disagree": 0}, "on_each_pair's_order": {"agree": 289, "disagree": 1, "too_close_to_tell": 10}, "mean_difference": -0.219, "mean_absolute_difference_as_percent_of_the_mean_size": 6.5, "mean_absolute_difference_in_changes_between_members_as_percent_of_their_mean_size": 9.4}, "HSE06 against r²SCAN": {"on_each_member's_sign": {"agree": 25, "disagree": 0}, "on_each_pair's_order": {"agree": 289, "disagree": 0, "too_close_to_tell": 11}, "mean_difference": 0.156, "mean_absolute_difference_as_percent_of_the_mean_size": 4.6, "mean_absolute_difference_in_changes_between_members_as_percent_of_their_mean_size": 5.8}}}, {"quantity": "the size of ⁶⁷Zn's C_Q at the nearest metal to an H on metal at charge −1 (with two electrons trapped on metals), in MHz", "methods_and_checks": ["Plane-wave PAW DFT in VASP 6.6.1, with the potentials In_d, Ga_d_GW, Zn, O and H, at 450 eV, in a periodic amorphous cell of about 72 metal atoms, made self-consistent at the one k-point (¼, ¼, ¼). Each run begins with a rough one in PBEsol, which in a charged cell gives a BRMIX warning, as it starts from neutral atoms. Every run is a single point at a structure that r²SCAN relaxed in our DFT code, in a cell that a learned potential had quenched. A defect's structure is a minimum from a search about one site. It needn't be the lowest there, nor its charge the stable one. The cell has one defect for about 100 O, and a uniform background cancels any charge. Its O are matched to the perfect film's by the least movement, which also names any vacant site, and a distance from the defect is from the nearest of that site and its H. r²SCAN and LAK are meta-GGAs, and HSE06 is a screened hybrid. A quadrupole coupling, as NMR sees it, is C_Q = eQV_zz/h, where V_zz is the largest principal value in size of the electric field gradient at the nucleus, with the atoms at rest and no spin. η is that tensor's asymmetry, from 0 to 1, and near 1 the sign of C_Q means little. Q is 2.85783 for ²H, −25.58 for ¹⁷O, 772 for ¹¹⁵In, 107 for ⁷¹Ga and 122 for ⁶⁷Zn, in mb (Pyykkö, Mol. Phys. 116, 1328, 2018), the last good to 8%. The cores are frozen, so their polarisation is left out. The atoms described are any H, any hydroxyl's O, the nearest metal to any H on metal and, where electrons are trapped, the nearby metal or pair of metals whose spheres gain most s electrons in r²SCAN. Beside an H, those must also match the metals that hold the electrons in our DFT code. If that leaves no O or no metal, the most changed one is added, which is that within 4 Å whose 1s level the defect moves most, up or down. In, Ga and Zn count as bonded to O within 2.65, 2.35 and 2.5 Å, and to H within 2.45, 2.2 and 2.25, and H to O within 1.3. Against PySCF's r²SCAN with all electrons in 11 small molecules, the gradients at In, Ga and Zn were on average 10 to 12% too small with the usual potentials, and 2 to 4% with semicore ones, which free the next s and p shells. With either they were about 4% too small at O, and 3% too large at H. In four cells of amorphous InGaZnO₄, semicore potentials raised In's by 10%, Ga's by 9% and Zn's by 4%. No value here is corrected for that. In five defects' cells with the usual potentials, a cutoff of 600 eV or four k-points moved an element's in r²SCAN by under 1% on average. No larger cell was tried, and no second code has repeated a film. Against seven measured couplings of Zn, Ga and O in crystalline oxides and hydroxides, r²SCAN's median miss was 20%, which misses our bar of 15%, LAK's 20% and HSE06's 18%. r²SCAN's were 20 to 26% too small at three Ga, 43% at the one Zn, and up to 17% too large at three O. With semicore potentials, which we tried afterwards, its median miss was 18%. We found none at In or H, or in a film."], "members": [{"member": "cell 1, site 112, Zn 54 (3 O and 1 H)", "note": "Its form leaves a lasting rearrangement of the film. Its form lies over another that a wider search found at its site. Its form is of a sort that in HSE06 is almost never as stable as charge +1, except in Ga-rich films with no In.", "r²SCAN": 26.7, "LAK": 27.3, "HSE06": 27.3}, {"member": "cell 1, site 112, from a later search, Zn 54 (4 O and 1 H)", "note": "Its form is shallow in r²SCAN, and may ionise in a larger cell. Its form leaves a lasting rearrangement of the film. Its form is of a sort that in HSE06 is almost never as stable as charge +1, except in Ga-rich films with no In.", "r²SCAN": 34.1, "LAK": 34.8, "HSE06": 34.8}, {"note": "Its form leaves a lasting rearrangement of the film. Its form is of a sort that in HSE06 is almost never as stable as charge +1, except in Ga-rich films with no In.", "r²SCAN": 25.5, "LAK": 26.1, "HSE06": 26.3}, {"member": "cell 1, site 143, Zn 37 (3 O and 1 H)", "note": "Its form is shallow in r²SCAN, and may ionise in a larger cell. Its form is of a sort that in HSE06 is almost never as stable as charge +1, except in Ga-rich films with no In.", "r²SCAN": 22.7, "LAK": 23.0, "HSE06": 23.1}, {"member": "cell 2, site 126, Zn 65 (3 O and 1 H)", "note": "Its form is shallow in r²SCAN, and may ionise in a larger cell. Its form lies over another that a wider search found at its site. Its form is of a sort that in HSE06 is almost never as stable as charge +1, except in Ga-rich films with no In.", "r²SCAN": 24.1, "LAK": 24.2, "HSE06": 24.6}, {"note": "Its form lies over another that a wider search found at its site. Its form is of a sort that in HSE06 is almost never as stable as charge +1, except in Ga-rich films with no In.", "r²SCAN": 37.9, "LAK": 38.5, "HSE06": 39.6}, {"member": "cell 3, site 121, Zn 58 (3 O and 1 H)", "note": "Its form is shallow in r²SCAN, and may ionise in a larger cell. Its form is of a sort that in HSE06 is almost never as stable as charge +1, except in Ga-rich films with no In. Its form relaxes to another structure in HSE06.", "r²SCAN": 22.8, "LAK": 23.2, "HSE06": 23.3}, {"note": "Its form is shallow in r²SCAN, and may ionise in a larger cell. Its form is of a sort that in HSE06 is almost never as stable as charge +1, except in Ga-rich films with no In.", "r²SCAN": 21.5, "LAK": 21.9, "HSE06": 22.0}, {"member": "cell 6, site 119, from a later search, Zn 52 (4 O and 1 H)", "note": "Its form is shallow in r²SCAN, and may ionise in a larger cell. Its form lies over another that a wider search found at its site. Its form is of a sort that in HSE06 is almost never as stable as charge +1, except in Ga-rich films with no In.", "r²SCAN": 11.6, "LAK": 12.0, "HSE06": 12.3}, {"member": "cell 6, site 136, Zn 64 (3 O and 1 H)", "note": "Its form is shallow in r²SCAN, and may ionise in a larger cell. Its form lies over another that a wider search found at its site. Its form is of a sort that in HSE06 is almost never as stable as charge +1, except in Ga-rich films with no In.", "r²SCAN": 9.8, "LAK": 9.9, "HSE06": 10.1}, {"member": "cell 6, site 136, from a later search, Zn 48 (4 O and 1 H)", "note": "Its form is shallow in r²SCAN, and may ionise in a larger cell. Its form is of a sort that in HSE06 is almost never as stable as charge +1, except in Ga-rich films with no In.", "r²SCAN": 23.2, "LAK": 23.9, "HSE06": 24.2}, {"note": "Its form is shallow in r²SCAN, and may ionise in a larger cell. Its form is of a sort that in HSE06 is almost never as stable as charge +1, except in Ga-rich films with no In.", "r²SCAN": 20.0, "LAK": 20.5, "HSE06": 21.0}], "agreement": {"margin": 0.2, "all methods": {"on_each_member's_sign": {"agree": 12, "disagree": 0}, "on_each_pair's_order": {"agree": 65, "disagree": 0, "too_close_to_tell": 1}}, "LAK against r²SCAN": {"on_each_member's_sign": {"agree": 12, "disagree": 0}, "on_each_pair's_order": {"agree": 65, "disagree": 0, "too_close_to_tell": 1}, "mean_difference": 0.45, "mean_absolute_difference_as_percent_of_the_mean_size": 1.9, "mean_absolute_difference_in_changes_between_members_as_percent_of_their_mean_size": 2.7}, "HSE06 against r²SCAN": {"on_each_member's_sign": {"agree": 12, "disagree": 0}, "on_each_pair's_order": {"agree": 65, "disagree": 0, "too_close_to_tell": 1}, "mean_difference": 0.725, "mean_absolute_difference_as_percent_of_the_mean_size": 3.1, "mean_absolute_difference_in_changes_between_members_as_percent_of_their_mean_size": 4.5}}}, {"quantity": "the size of ⁶⁷Zn's C_Q at the nearest metal to an H on metal at charge +1, in MHz", "methods_and_checks": ["Plane-wave PAW DFT in VASP 6.6.1, with the potentials In_d, Ga_d_GW, Zn, O and H, at 450 eV, in a periodic amorphous cell of about 72 metal atoms, made self-consistent at the one k-point (¼, ¼, ¼). Each run begins with a rough one in PBEsol, which in a charged cell gives a BRMIX warning, as it starts from neutral atoms. Every run is a single point at a structure that r²SCAN relaxed in our DFT code, in a cell that a learned potential had quenched. A defect's structure is a minimum from a search about one site. It needn't be the lowest there, nor its charge the stable one. The cell has one defect for about 100 O, and a uniform background cancels any charge. Its O are matched to the perfect film's by the least movement, which also names any vacant site, and a distance from the defect is from the nearest of that site and its H. r²SCAN and LAK are meta-GGAs, and HSE06 is a screened hybrid. A quadrupole coupling, as NMR sees it, is C_Q = eQV_zz/h, where V_zz is the largest principal value in size of the electric field gradient at the nucleus, with the atoms at rest and no spin. η is that tensor's asymmetry, from 0 to 1, and near 1 the sign of C_Q means little. Q is 2.85783 for ²H, −25.58 for ¹⁷O, 772 for ¹¹⁵In, 107 for ⁷¹Ga and 122 for ⁶⁷Zn, in mb (Pyykkö, Mol. Phys. 116, 1328, 2018), the last good to 8%. The cores are frozen, so their polarisation is left out. The atoms described are any H, any hydroxyl's O, the nearest metal to any H on metal and, where electrons are trapped, the nearby metal or pair of metals whose spheres gain most s electrons in r²SCAN. Beside an H, those must also match the metals that hold the electrons in our DFT code. If that leaves no O or no metal, the most changed one is added, which is that within 4 Å whose 1s level the defect moves most, up or down. In, Ga and Zn count as bonded to O within 2.65, 2.35 and 2.5 Å, and to H within 2.45, 2.2 and 2.25, and H to O within 1.3. Against PySCF's r²SCAN with all electrons in 11 small molecules, the gradients at In, Ga and Zn were on average 10 to 12% too small with the usual potentials, and 2 to 4% with semicore ones, which free the next s and p shells. With either they were about 4% too small at O, and 3% too large at H. In four cells of amorphous InGaZnO₄, semicore potentials raised In's by 10%, Ga's by 9% and Zn's by 4%. No value here is corrected for that. In five defects' cells with the usual potentials, a cutoff of 600 eV or four k-points moved an element's in r²SCAN by under 1% on average. No larger cell was tried, and no second code has repeated a film. Against seven measured couplings of Zn, Ga and O in crystalline oxides and hydroxides, r²SCAN's median miss was 20%, which misses our bar of 15%, LAK's 20% and HSE06's 18%. r²SCAN's were 20 to 26% too small at three Ga, 43% at the one Zn, and up to 17% too large at three O. With semicore potentials, which we tried afterwards, its median miss was 18%. We found none at In or H, or in a film."], "members": [{"r²SCAN": 19.4, "LAK": 19.6, "HSE06": 19.8}, {"member": "cell 1, site 143, Zn 37 (3 O and 1 H)", "r²SCAN": 21.4, "LAK": 21.6, "HSE06": 22.7}, {"member": "cell 2, site 126, Zn 65 (3 O and 1 H)", "r²SCAN": 24.6, "LAK": 24.6, "HSE06": 24.9}, {"member": "cell 3, site 121, Zn 58 (3 O and 1 H)", "r²SCAN": 29.3, "LAK": 29.4, "HSE06": 29.8}, {"member": "cell 4, site 109, Zn 55 (3 O and 1 H)", "r²SCAN": 9.1, "LAK": 9.3, "HSE06": 9.6}, {"r²SCAN": 25.8, "LAK": 25.9, "HSE06": 27.3}, {"member": "cell 4, site 84, Zn 42 (5 O and 1 H)", "r²SCAN": 9.1, "LAK": 9.4, "HSE06": 9.6}, {"member": "cell 5, site 88, Zn 62 (3 O and 1 H)", "r²SCAN": 24.6, "LAK": 25.1, "HSE06": 25.0}, {"r²SCAN": 15.7, "LAK": 16.2, "HSE06": 16.4}, {"member": "cell 7, site 72, Zn 45 (3 O and 1 H)", "note": "Its form leaves a lasting rearrangement of the film.", "r²SCAN": 15.5, "LAK": 15.9, "HSE06": 16.0}], "agreement": {"margin": 0.2, "all methods": {"on_each_member's_sign": {"agree": 10, "disagree": 0}, "on_each_pair's_order": {"agree": 42, "disagree": 0, "too_close_to_tell": 3}}, "LAK against r²SCAN": {"on_each_member's_sign": {"agree": 10, "disagree": 0}, "on_each_pair's_order": {"agree": 42, "disagree": 0, "too_close_to_tell": 3}, "mean_difference": 0.25, "mean_absolute_difference_as_percent_of_the_mean_size": 1.3, "mean_absolute_difference_in_changes_between_members_as_percent_of_their_mean_size": 2.4}, "HSE06 against r²SCAN": {"on_each_member's_sign": {"agree": 10, "disagree": 0}, "on_each_pair's_order": {"agree": 42, "disagree": 0, "too_close_to_tell": 3}, "mean_difference": 0.66, "mean_absolute_difference_as_percent_of_the_mean_size": 3.4, "mean_absolute_difference_in_changes_between_members_as_percent_of_their_mean_size": 5.0}}}, {"quantity": "the size of ⁶⁷Zn's C_Q at a metal with a share of the trapped electrons at charge −1 (with two electrons trapped on metals), in MHz", "methods_and_checks": ["Plane-wave PAW DFT in VASP 6.6.1, with the potentials In_d, Ga_d_GW, Zn, O and H, at 450 eV, in a periodic amorphous cell of about 72 metal atoms, made self-consistent at the one k-point (¼, ¼, ¼). Each run begins with a rough one in PBEsol, which in a charged cell gives a BRMIX warning, as it starts from neutral atoms. Every run is a single point at a structure that r²SCAN relaxed in our DFT code, in a cell that a learned potential had quenched. A defect's structure is a minimum from a search about one site. It needn't be the lowest there, nor its charge the stable one. The cell has one defect for about 100 O, and a uniform background cancels any charge. Its O are matched to the perfect film's by the least movement, which also names any vacant site, and a distance from the defect is from the nearest of that site and its H. r²SCAN and LAK are meta-GGAs, and HSE06 is a screened hybrid. A quadrupole coupling, as NMR sees it, is C_Q = eQV_zz/h, where V_zz is the largest principal value in size of the electric field gradient at the nucleus, with the atoms at rest and no spin. η is that tensor's asymmetry, from 0 to 1, and near 1 the sign of C_Q means little. Q is 2.85783 for ²H, −25.58 for ¹⁷O, 772 for ¹¹⁵In, 107 for ⁷¹Ga and 122 for ⁶⁷Zn, in mb (Pyykkö, Mol. Phys. 116, 1328, 2018), the last good to 8%. The cores are frozen, so their polarisation is left out. The atoms described are any H, any hydroxyl's O, the nearest metal to any H on metal and, where electrons are trapped, the nearby metal or pair of metals whose spheres gain most s electrons in r²SCAN. Beside an H, those must also match the metals that hold the electrons in our DFT code. If that leaves no O or no metal, the most changed one is added, which is that within 4 Å whose 1s level the defect moves most, up or down. In, Ga and Zn count as bonded to O within 2.65, 2.35 and 2.5 Å, and to H within 2.45, 2.2 and 2.25, and H to O within 1.3. Against PySCF's r²SCAN with all electrons in 11 small molecules, the gradients at In, Ga and Zn were on average 10 to 12% too small with the usual potentials, and 2 to 4% with semicore ones, which free the next s and p shells. With either they were about 4% too small at O, and 3% too large at H. In four cells of amorphous InGaZnO₄, semicore potentials raised In's by 10%, Ga's by 9% and Zn's by 4%. No value here is corrected for that. In five defects' cells with the usual potentials, a cutoff of 600 eV or four k-points moved an element's in r²SCAN by under 1% on average. No larger cell was tried, and no second code has repeated a film. Against seven measured couplings of Zn, Ga and O in crystalline oxides and hydroxides, r²SCAN's median miss was 20%, which misses our bar of 15%, LAK's 20% and HSE06's 18%. r²SCAN's were 20 to 26% too small at three Ga, 43% at the one Zn, and up to 17% too large at three O. With semicore potentials, which we tried afterwards, its median miss was 18%. We found none at In or H, or in a film."], "members": [{"member": "cell 2, site 126, Zn 52 (3 O)", "note": "Its form is shallow in r²SCAN, and may ionise in a larger cell. Its form lies over another that a wider search found at its site. Its form is of a sort that in HSE06 is almost never as stable as charge +1, except in Ga-rich films with no In.", "r²SCAN": 14.5, "LAK": 15.2, "HSE06": 15.4}, {"member": "cell 2, site 155, Zn 60 (3 O)", "note": "Its form is shallow in r²SCAN, and may ionise in a larger cell. Its form lies over another that a wider search found at its site. Its form is of a sort that in HSE06 is almost never as stable as charge +1, except in Ga-rich films with no In.", "r²SCAN": 38.2, "LAK": 39.2, "HSE06": 40.4}, {"member": "cell 3, site 151, Zn 68 (3 O)", "note": "Its form is shallow in r²SCAN, and may ionise in a larger cell. Its form is of a sort that in HSE06 is almost never as stable as charge +1, except in Ga-rich films with no In. Its form relaxes to another structure in HSE06.", "r²SCAN": 12.2, "LAK": 13.0, "HSE06": 13.2}, {"member": "cell 4, site 109, Zn 36 (3 O)", "note": "Its form is shallow in r²SCAN, and may ionise in a larger cell. Its form is of a sort that in HSE06 is almost never as stable as charge +1, except in Ga-rich films with no In.", "r²SCAN": 31.2, "LAK": 31.8, "HSE06": 32.1}, {"member": "cell 5, site 88, Zn 62 (2 O and 1 H)", "note": "Its form is shallow in r²SCAN, and may ionise in a larger cell. Its form is of a sort that in HSE06 is almost never as stable as charge +1, except in Ga-rich films with no In.", "r²SCAN": 17.1, "LAK": 17.7, "HSE06": 18.1}, {"member": "cell 6, site 119, Zn 46 (3 O)", "note": "Its form leaves a lasting rearrangement of the film. Its form lies over another that a wider search found at its site. Its form is of a sort that in HSE06 is almost never as stable as charge +1, except in Ga-rich films with no In.", "r²SCAN": 20.2, "LAK": 20.6, "HSE06": 20.6}, {"member": "cell 6, site 121, Zn 57 (3 O)", "note": "Its form is shallow in r²SCAN, and may ionise in a larger cell. Its form leaves a lasting rearrangement of the film. Its form lies over another that a wider search found at its site. Its form is of a sort that in HSE06 is almost never as stable as charge +1, except in Ga-rich films with no In.", "r²SCAN": 15.0, "LAK": 16.1, "HSE06": 15.6}, {"member": "cell 6, site 136, Zn 45 (3 O)", "note": "Its form is shallow in r²SCAN, and may ionise in a larger cell. Its form lies over another that a wider search found at its site. Its form is of a sort that in HSE06 is almost never as stable as charge +1, except in Ga-rich films with no In.", "r²SCAN": 28.0, "LAK": 28.6, "HSE06": 29.1}, {"note": "Its form is shallow in r²SCAN, and may ionise in a larger cell. Its form lies over another that a wider search found at its site. Its form is of a sort that in HSE06 is almost never as stable as charge +1, except in Ga-rich films with no In.", "r²SCAN": 18.8, "LAK": 19.9, "HSE06": 20.7}], "agreement": {"margin": 0.2, "all methods": {"on_each_member's_sign": {"agree": 9, "disagree": 0}, "on_each_pair's_order": {"disagree": 0, "too_close_to_tell": 2}}, "LAK against r²SCAN": {"on_each_member's_sign": {"agree": 9, "disagree": 0}, "on_each_pair's_order": {"agree": 36, "disagree": 0}, "mean_difference": 0.767, "mean_absolute_difference_as_percent_of_the_mean_size": 3.5, "mean_absolute_difference_in_changes_between_members_as_percent_of_their_mean_size": 2.9}, "HSE06 against r²SCAN": {"on_each_member's_sign": {"agree": 9, "disagree": 0}, "on_each_pair's_order": {"disagree": 0, "too_close_to_tell": 2}, "mean_difference": 1.11, "mean_absolute_difference_as_percent_of_the_mean_size": 5.1, "mean_absolute_difference_in_changes_between_members_as_percent_of_their_mean_size": 6.3}}}, {"quantity": "the size of ¹¹⁵In's C_Q at the nearest metal to an H on metal at charge −1 (with two electrons trapped on metals), in MHz", "methods_and_checks": ["Plane-wave PAW DFT in VASP 6.6.1, with the potentials In_d, Ga_d_GW, Zn, O and H, at 450 eV, in a periodic amorphous cell of about 72 metal atoms, made self-consistent at the one k-point (¼, ¼, ¼). Each run begins with a rough one in PBEsol, which in a charged cell gives a BRMIX warning, as it starts from neutral atoms. Every run is a single point at a structure that r²SCAN relaxed in our DFT code, in a cell that a learned potential had quenched. A defect's structure is a minimum from a search about one site. It needn't be the lowest there, nor its charge the stable one. The cell has one defect for about 100 O, and a uniform background cancels any charge. Its O are matched to the perfect film's by the least movement, which also names any vacant site, and a distance from the defect is from the nearest of that site and its H. r²SCAN and LAK are meta-GGAs, and HSE06 is a screened hybrid. A quadrupole coupling, as NMR sees it, is C_Q = eQV_zz/h, where V_zz is the largest principal value in size of the electric field gradient at the nucleus, with the atoms at rest and no spin. η is that tensor's asymmetry, from 0 to 1, and near 1 the sign of C_Q means little. Q is 2.85783 for ²H, −25.58 for ¹⁷O, 772 for ¹¹⁵In, 107 for ⁷¹Ga and 122 for ⁶⁷Zn, in mb (Pyykkö, Mol. Phys. 116, 1328, 2018), the last good to 8%. The cores are frozen, so their polarisation is left out. The atoms described are any H, any hydroxyl's O, the nearest metal to any H on metal and, where electrons are trapped, the nearby metal or pair of metals whose spheres gain most s electrons in r²SCAN. Beside an H, those must also match the metals that hold the electrons in our DFT code. If that leaves no O or no metal, the most changed one is added, which is that within 4 Å whose 1s level the defect moves most, up or down. In, Ga and Zn count as bonded to O within 2.65, 2.35 and 2.5 Å, and to H within 2.45, 2.2 and 2.25, and H to O within 1.3. Against PySCF's r²SCAN with all electrons in 11 small molecules, the gradients at In, Ga and Zn were on average 10 to 12% too small with the usual potentials, and 2 to 4% with semicore ones, which free the next s and p shells. With either they were about 4% too small at O, and 3% too large at H. In four cells of amorphous InGaZnO₄, semicore potentials raised In's by 10%, Ga's by 9% and Zn's by 4%. No value here is corrected for that. In five defects' cells with the usual potentials, a cutoff of 600 eV or four k-points moved an element's in r²SCAN by under 1% on average. No larger cell was tried, and no second code has repeated a film. Against seven measured couplings of Zn, Ga and O in crystalline oxides and hydroxides, r²SCAN's median miss was 20%, which misses our bar of 15%, LAK's 20% and HSE06's 18%. r²SCAN's were 20 to 26% too small at three Ga, 43% at the one Zn, and up to 17% too large at three O. With semicore potentials, which we tried afterwards, its median miss was 18%. We found none at In or H, or in a film."], "members": [{"member": "cell 2, site 126, from a later search, In 19 (4 O and 1 H)", "note": "Its form is shallow in r²SCAN, and may ionise in a larger cell. Its form is of a sort that in HSE06 is almost never as stable as charge +1, except in Ga-rich films with no In.", "r²SCAN": 150.0, "LAK": 150.0, "HSE06": 156.0}, {"member": "cell 3, site 151, In 12 (5 O and 1 H)", "note": "Its form is shallow in r²SCAN, and may ionise in a larger cell. Its form is of a sort that in HSE06 is almost never as stable as charge +1, except in Ga-rich films with no In. Its form relaxes to another structure in HSE06.", "r²SCAN": 310.0, "LAK": 307.0, "HSE06": 323.0}, {"member": "cell 5, site 106, In 18 (5 O and 1 H)", "note": "Its form is of a sort that in HSE06 is almost never as stable as charge +1, except in Ga-rich films with no In.", "r²SCAN": 260.0, "LAK": 259.0, "HSE06": 270.0}, {"member": "cell 5, site 154, In 4 (5 O and 1 H)", "note": "Its form is shallow in r²SCAN, and may ionise in a larger cell. Its form leaves a lasting rearrangement of the film. Its form is of a sort that in HSE06 is almost never as stable as charge +1, except in Ga-rich films with no In.", "r²SCAN": 149.0, "LAK": 147.0, "HSE06": 162.0}, {"member": "cell 6, site 119, In 10 (4 O and 1 H)", "note": "Its form leaves a lasting rearrangement of the film. Its form lies over another that a wider search found at its site. Its form is of a sort that in HSE06 is almost never as stable as charge +1, except in Ga-rich films with no In.", "r²SCAN": 324.0, "LAK": 324.0, "HSE06": 338.0}, {"member": "cell 6, site 121, from a later search, In 12 (4 O and 1 H)", "note": "Its form is shallow in r²SCAN, and may ionise in a larger cell. Its form lies over another that a wider search found at its site. Its form is of a sort that in HSE06 is almost never as stable as charge +1, except in Ga-rich films with no In.", "r²SCAN": 268.0, "LAK": 267.0, "HSE06": 280.0}, {"note": "Its form is shallow in r²SCAN, and may ionise in a larger cell. Its form lies over another that a wider search found at its site. Its form is of a sort that in HSE06 is almost never as stable as charge +1, except in Ga-rich films with no In.", "r²SCAN": 150.0, "LAK": 151.0, "HSE06": 155.0}, {"member": "cell 7, site 72, In 2 (5 O and 1 H)", "note": "Its form is shallow in r²SCAN, and may ionise in a larger cell. Its form lies over another that a wider search found at its site. Its form is of a sort that in HSE06 is almost never as stable as charge +1, except in Ga-rich films with no In.", "r²SCAN": 335.0, "LAK": 335.0, "HSE06": 353.0}], "agreement": {"margin": 2.0, "all methods": {"on_each_member's_sign": {"agree": 8, "disagree": 0}, "on_each_pair's_order": {"agree": 25, "disagree": 2, "too_close_to_tell": 1}}, "LAK against r²SCAN": {"on_each_member's_sign": {"agree": 8, "disagree": 0}, "on_each_pair's_order": {"agree": 25, "disagree": 0, "too_close_to_tell": 3}, "mean_difference": -0.75, "mean_absolute_difference_as_percent_of_the_mean_size": 0.4, "mean_absolute_difference_in_changes_between_members_as_percent_of_their_mean_size": 1.6}, "HSE06 against r²SCAN": {"on_each_member's_sign": {"agree": 8, "disagree": 0}, "on_each_pair's_order": {"agree": 25, "disagree": 0, "too_close_to_tell": 3}, "mean_difference": 11.4, "mean_absolute_difference_as_percent_of_the_mean_size": 4.7, "mean_absolute_difference_in_changes_between_members_as_percent_of_their_mean_size": 5.3}}}, {"quantity": "the size of ⁷¹Ga's C_Q at the nearest metal to an H on metal at charge −1 (with two electrons trapped on metals), in MHz", "methods_and_checks": ["Plane-wave PAW DFT in VASP 6.6.1, with the potentials In_d, Ga_d_GW, Zn, O and H, at 450 eV, in a periodic amorphous cell of about 72 metal atoms, made self-consistent at the one k-point (¼, ¼, ¼). Each run begins with a rough one in PBEsol, which in a charged cell gives a BRMIX warning, as it starts from neutral atoms. Every run is a single point at a structure that r²SCAN relaxed in our DFT code, in a cell that a learned potential had quenched. A defect's structure is a minimum from a search about one site. It needn't be the lowest there, nor its charge the stable one. The cell has one defect for about 100 O, and a uniform background cancels any charge. Its O are matched to the perfect film's by the least movement, which also names any vacant site, and a distance from the defect is from the nearest of that site and its H. r²SCAN and LAK are meta-GGAs, and HSE06 is a screened hybrid. A quadrupole coupling, as NMR sees it, is C_Q = eQV_zz/h, where V_zz is the largest principal value in size of the electric field gradient at the nucleus, with the atoms at rest and no spin. η is that tensor's asymmetry, from 0 to 1, and near 1 the sign of C_Q means little. Q is 2.85783 for ²H, −25.58 for ¹⁷O, 772 for ¹¹⁵In, 107 for ⁷¹Ga and 122 for ⁶⁷Zn, in mb (Pyykkö, Mol. Phys. 116, 1328, 2018), the last good to 8%. The cores are frozen, so their polarisation is left out. The atoms described are any H, any hydroxyl's O, the nearest metal to any H on metal and, where electrons are trapped, the nearby metal or pair of metals whose spheres gain most s electrons in r²SCAN. Beside an H, those must also match the metals that hold the electrons in our DFT code. If that leaves no O or no metal, the most changed one is added, which is that within 4 Å whose 1s level the defect moves most, up or down. In, Ga and Zn count as bonded to O within 2.65, 2.35 and 2.5 Å, and to H within 2.45, 2.2 and 2.25, and H to O within 1.3. Against PySCF's r²SCAN with all electrons in 11 small molecules, the gradients at In, Ga and Zn were on average 10 to 12% too small with the usual potentials, and 2 to 4% with semicore ones, which free the next s and p shells. With either they were about 4% too small at O, and 3% too large at H. In four cells of amorphous InGaZnO₄, semicore potentials raised In's by 10%, Ga's by 9% and Zn's by 4%. No value here is corrected for that. In five defects' cells with the usual potentials, a cutoff of 600 eV or four k-points moved an element's in r²SCAN by under 1% on average. No larger cell was tried, and no second code has repeated a film. Against seven measured couplings of Zn, Ga and O in crystalline oxides and hydroxides, r²SCAN's median miss was 20%, which misses our bar of 15%, LAK's 20% and HSE06's 18%. r²SCAN's were 20 to 26% too small at three Ga, 43% at the one Zn, and up to 17% too large at three O. With semicore potentials, which we tried afterwards, its median miss was 18%. We found none at In or H, or in a film."], "members": [{"member": "cell 2, site 155, Ga 30 (3 O and 1 H)", "note": "Its form is shallow in r²SCAN, and may ionise in a larger cell. Its form lies over another that a wider search found at its site. Its form is of a sort that in HSE06 is almost never as stable as charge +1, except in Ga-rich films with no In.", "r²SCAN": 13.5, "LAK": 13.6, "HSE06": 13.9}, {"member": "cell 4, site 109, Ga 30 (3 O and 1 H)", "note": "Its form is shallow in r²SCAN, and may ionise in a larger cell. Its form is of a sort that in HSE06 is almost never as stable as charge +1, except in Ga-rich films with no In.", "r²SCAN": 15.5, "LAK": 15.3, "HSE06": 16.1}, {"member": "cell 6, site 121, Ga 27 (3 O and 1 H)", "note": "Its form is shallow in r²SCAN, and may ionise in a larger cell. Its form leaves a lasting rearrangement of the film. Its form lies over another that a wider search found at its site. Its form is of a sort that in HSE06 is almost never as stable as charge +1, except in Ga-rich films with no In.", "r²SCAN": 25.6, "LAK": 25.9, "HSE06": 26.3}, {"member": "cell 7, site 80, Ga 33 (3 O and 1 H)", "note": "Its form leaves a lasting rearrangement of the film. Its form is of a sort that in HSE06 is almost never as stable as charge +1, except in Ga-rich films with no In. Its form relaxes to another structure in HSE06.", "r²SCAN": 17.0, "LAK": 17.0, "HSE06": 17.1}], "agreement": {"margin": 0.2, "all methods": {"on_each_member's_sign": {"agree": 4, "disagree": 0}, "on_each_pair's_order": {"agree": 6, "disagree": 0}}, "LAK against r²SCAN": {"on_each_member's_sign": {"agree": 4, "disagree": 0}, "on_each_pair's_order": {"agree": 6, "disagree": 0}, "mean_difference": 0.05, "mean_absolute_difference_as_percent_of_the_mean_size": 0.8, "mean_absolute_difference_in_changes_between_members_as_percent_of_their_mean_size": 4.2}, "HSE06 against r²SCAN": {"on_each_member's_sign": {"agree": 4, "disagree": 0}, "on_each_pair's_order": {"agree": 6, "disagree": 0}, "mean_difference": 0.45, "mean_absolute_difference_as_percent_of_the_mean_size": 2.5, "mean_absolute_difference_in_changes_between_members_as_percent_of_their_mean_size": 5.3}}}, {"quantity": "the size of ⁷¹Ga's C_Q at the nearest metal to an H on metal at charge +1, in MHz", "methods_and_checks": ["Plane-wave PAW DFT in VASP 6.6.1, with the potentials In_d, Ga_d_GW, Zn, O and H, at 450 eV, in a periodic amorphous cell of about 72 metal atoms, made self-consistent at the one k-point (¼, ¼, ¼). Each run begins with a rough one in PBEsol, which in a charged cell gives a BRMIX warning, as it starts from neutral atoms. Every run is a single point at a structure that r²SCAN relaxed in our DFT code, in a cell that a learned potential had quenched. A defect's structure is a minimum from a search about one site. It needn't be the lowest there, nor its charge the stable one. The cell has one defect for about 100 O, and a uniform background cancels any charge. Its O are matched to the perfect film's by the least movement, which also names any vacant site, and a distance from the defect is from the nearest of that site and its H. r²SCAN and LAK are meta-GGAs, and HSE06 is a screened hybrid. A quadrupole coupling, as NMR sees it, is C_Q = eQV_zz/h, where V_zz is the largest principal value in size of the electric field gradient at the nucleus, with the atoms at rest and no spin. η is that tensor's asymmetry, from 0 to 1, and near 1 the sign of C_Q means little. Q is 2.85783 for ²H, −25.58 for ¹⁷O, 772 for ¹¹⁵In, 107 for ⁷¹Ga and 122 for ⁶⁷Zn, in mb (Pyykkö, Mol. Phys. 116, 1328, 2018), the last good to 8%. The cores are frozen, so their polarisation is left out. The atoms described are any H, any hydroxyl's O, the nearest metal to any H on metal and, where electrons are trapped, the nearby metal or pair of metals whose spheres gain most s electrons in r²SCAN. Beside an H, those must also match the metals that hold the electrons in our DFT code. If that leaves no O or no metal, the most changed one is added, which is that within 4 Å whose 1s level the defect moves most, up or down. In, Ga and Zn count as bonded to O within 2.65, 2.35 and 2.5 Å, and to H within 2.45, 2.2 and 2.25, and H to O within 1.3. Against PySCF's r²SCAN with all electrons in 11 small molecules, the gradients at In, Ga and Zn were on average 10 to 12% too small with the usual potentials, and 2 to 4% with semicore ones, which free the next s and p shells. With either they were about 4% too small at O, and 3% too large at H. In four cells of amorphous InGaZnO₄, semicore potentials raised In's by 10%, Ga's by 9% and Zn's by 4%. No value here is corrected for that. In five defects' cells with the usual potentials, a cutoff of 600 eV or four k-points moved an element's in r²SCAN by under 1% on average. No larger cell was tried, and no second code has repeated a film. Against seven measured couplings of Zn, Ga and O in crystalline oxides and hydroxides, r²SCAN's median miss was 20%, which misses our bar of 15%, LAK's 20% and HSE06's 18%. r²SCAN's were 20 to 26% too small at three Ga, 43% at the one Zn, and up to 17% too large at three O. With semicore potentials, which we tried afterwards, its median miss was 18%. We found none at In or H, or in a film."], "members": [{"member": "cell 2, site 155, Ga 30 (3 O and 1 H)", "r²SCAN": 9.2, "LAK": 9.4, "HSE06": 10.0}, {"member": "cell 5, site 106, Ga 26 (4 O and 1 H)", "r²SCAN": 27.6, "LAK": 27.7, "HSE06": 28.6}, {"member": "cell 7, site 80, Ga 33 (3 O and 1 H)", "r²SCAN": 18.0, "LAK": 17.9, "HSE06": 18.6}]}]}